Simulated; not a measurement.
{"formula": "Sr2Mn(BO3)2", "space_group": "R-3m", "property": "orbital make-up of the electronic states", "method": {"name": "r²SCAN+U (U = 1.7 eV on Mn), with Löwdin's projections of the states", "program": "our DFT code", "known_error": "In our tests on eleven compounds of Cr to Ni, VASP's U, which acts on other orbitals than our DFT code's, gave the d states 1 to 9 points more of the valence edge, in one made the lowest empty state another band's, and moved the d states' centre up by up to 0.4 eV and the anion's p down by up to 0.6 in the five where those were compared, while another choice of orbitals often changes a share by 10 to 60% of itself."}, "notes": ["Our DFT code projects the states on free atoms' orbitals, made orthogonal by Löwdin's method, and our own script averages over energy, so counts and shares are approximate.", "A shell's centre is the mean energy of the middle 80% of its filled states, over all its element's atoms, and its marks are the means around their 10% and 90% points. Its count includes its share of the bonds, so a formally empty shell has one too.", "What a shell has below the lowest energy that is counted, as in the 2s bands of N, O and F, is left out, so its count can be short.", "Energies are from the valence-band top, and states are counted down to −12 eV. A shell may have gaps between its marks, so its centre is a mean and needn't be a level. Weight in a distant band can pull a mark far out, and the centre too.", "The U lowers the filled states of the shell that it acts on and raises the empty ones, so these figures depend on its size.", "The shares of the highest filled and the lowest empty state are means over any states that are degenerate with them. Those within 0.3 eV can differ, since a flatter band nearby can outweigh that state.", "The empty d shell of Sr is projected on for the shares, and not for the counts.", "The d shell of Sr is wide enough to take in part of the neighbours' states, so its weight in the filled states can be too high.", "The remaining notes are on the crystal's structure and ground state.", "In our tests on oxides of divalent Mn or Ni, the gap in r²SCAN with a U was mostly too narrow, by up to 1.8 eV.", "r²SCAN+U can choose the wrong magnetic order, or give one to a crystal that really has none."], "caution": "Some of these results are doubtful; see the notes after them.", "values": {"filled_shells": {"Mn 3d": {"electrons_per_atom": 5.2, "centre_eV": -2.28, "lower_mark_eV": -5.2, "upper_mark_eV": -0.4}, "B 2p": {"electrons_per_atom": 1.0, "centre_eV": -5.75, "lower_mark_eV": -6.6, "upper_mark_eV": -4.0}, "O 2p": {"electrons_per_atom": 5.1, "centre_eV": -4.03, "lower_mark_eV": -6.9, "upper_mark_eV": -1.9}}, "shares_within_0.3_eV_of_the_valence_band_top_percent": {"Mn 3d": 57, "O 2p": 37, "B 2p": 1, "the rest": 4}, "shares_within_0.3_eV_of_the_conduction_band_bottom_percent": {"Sr 4d": 11, "Mn 3d": 4, "O 2p": 4, "the rest": 80}, "shares_of_the_highest_filled_state_percent": {"Mn 3d": 54, "O 2p": 42, "the rest": 4}, "shares_of_the_lowest_empty_state_percent": {"Sr 4d": 9, "Mn 3d": 4, "O 2p": 2, "the rest": 85}}, "structure": {"cell": {"a": 5.233, "c": 16.547}, "sites": [["Sr", "6c", 0, 0, 0.2174], ["Mn", "3a", 0, 0, 0], ["B", "6c", 0, 0, 0.4179], ["O", "18h", 0.1521, 0.8479, 0.5816]], "relaxed_in": "r²SCAN+U (U = 1.7 eV on Mn)", "starting_structure": "a calculated one from the Open Quantum Materials Database"}, "ground_state": {"method": "r²SCAN+U", "program": "our DFT code", "energy_above_hull_meV_per_atom": 24, "magnetic_order": "antiferromagnetic"}, "notes_on_the_results": {"notes": ["The rest of the states lies in shells that aren't named, such as most elements' outer s, or in no orbital, as between the atoms. At the conduction-band bottom it is so large that the named shells are a poor description. Most metals' empty p shells aren't projected on, so their neighbours' counts and shares take in part of that weight.", "The remaining notes are on the crystal's structure and ground state.", "The crystal lies 24 meV per atom above another structure of this formula, one from OQMD in space group C2/m."]}, "run_times": {"this_property": ["Our DFT code, r²SCAN+U single point with density of states, 2 runs (22 atoms, 80 k-points, 693-point k-mesh for the density of states, spin-polarised): 71 to 74 s each on 16 vCPUs (AMD EPYC).", "Of these, the runs added for the analysis of the shells (methods run: r²SCAN+U) used 19 vCPU-minutes.", "Of these, the runs added for the analysis of the band edges (methods run: r²SCAN+U) used 20 vCPU-minutes.", "A calculation may also rest on runs that weren't added for it."]}}